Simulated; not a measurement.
{"subject": "A step of wet etching: the Si–Ge bond of Si(GeH₃)F₂–GeH₃, attacked in water by F⁻, with 3 further water molecules", "context": "The cluster is a free molecule that stands for one site of SiGe, with no lattice to hold it. The etchant is met in ammonium fluoride and buffered HF. Clusters and etchants are crossed systematically, so this needn't be a workable etch, and one step's rate isn't a film's etch rate.", "cluster_smiles": "F[Si:1](F)([GeH3])[GeH3:2]", "etchant_smiles": "[F-:3]", "numbered_atoms": "1 is the centre, 2 leaves it, and 3 or an atom like it attacks. Protons on N, O, S and halogens are free to move, so the names are of the starting forms.", "total_charge": -1, "method": {"search": "A learned potential (OrbMol-v2), with a correction for the solvent that we fitted to DFT, searched at random for the complexes, intermediates and saddles, with protons passing directly or by way of the other molecules. It kept only paths on which the named etchant breaks the named bond, though a water may bind the centre too, and which leave the cluster's other bonds whole. So an attack by another of the molecules, on another bond or on a capping group may be faster. Most of that search ran on a quicker network that we taught to copy the potential, which then refined the lowest. All structures are closed shells, so no path by way of radicals, or of the solid's own electrons and holes, was searched.", "structures_and_vibrations": "B3LYP-D4 in PySCF, in a C-PCM continuum of water with SMD's radii (but at least 2 Å for metals), then converged the lowest candidates, followed each saddle downhill to both its ends by relaxations in short steps, and gave the vibrations, by differences of its forces. Its basis is def2-SVP on H to F, and def2-TZVP on heavier atoms without the main groups' f functions, with diffuse functions on N, chalcogens and halogens. Every structure, vibration and energy here is from DFT or beyond. ", "energies": "Final energies are single points by PySCF, in the def2-TZVPD basis with density fitting, in SMD's continuum of water at 25 °C, with SMD18's radii for Br and I and at least 2 Å for each metal. Elements past Kr have def2's scalar-relativistic core potentials, and there is no other relativity, no spin–orbit coupling and no counterpoise correction. The second continuum is C-PCM, with 1.2 times the van der Waals radii (1.32 Å for H, and at least 2.4 Å for metals) and no surface tensions. The values in a vacuum are on the same structures. There most ions with two or more negative charges don't bind their last electrons, which only the basis holds in. CCSD(T) is a composite estimate of its basis limit in a vacuum, with ωB97M-V's solvation energy added: Hartree–Fock in quadruple zeta, MP2's correlation extrapolated from triple and quadruple zeta (both by PySCF), and Psi4's DLPNO-CCSD(T) less its local MP2 in triple zeta, with its normal cut-offs, but for a tight one on pairs and looser ones on triples. The bases are jun-cc-pV(n+d)Z for H, B to F and Al to Cl, cc-pwCVnZ for the d block, and aug-cc-pwCVnZ less its highest diffuse shell for the heavier p block, with core potentials from Cu on. The d block's outer cores and the heavier p block's d shells are correlated, and other cores are frozen. On 14 small reactions of ours, the local approximation was 0.014 eV (0.6% of their mean size) from canonical CCSD(T) on average, and at most 0.04 eV (3%), and bound every complex a little too weakly.", "charges_and_bond_orders": "Charges, Wiberg's bond orders (both in intrinsic atomic orbitals) and frontier levels are ωB97M-V's in SMD. Atoms are numbered by their lines in that point's own structure, and angles are in degrees.", "free_energies": "A free energy adds to each method's energy the zero-point and thermal terms of a rigid rotor and harmonic oscillator, with Grimme's free-rotor entropy for soft modes, at 1 mol/L. Each state is the lowest arrangement that was found for it, with no symmetry number or entropy of conformers, so values are for one bond. Changes of conformer and of hydrogen bonds, the moves of protons away from an intermediate's centre or within the reactants' and products' complexes, and a metal's uptake of water are all taken to be fast.", "barriers_and_rates": "The barrier is the largest rise in free energy along the path, from the separate reactants, their complex, or any intermediate that is reached before that rise's top. B3LYP-D4, with estimated thermal terms, judges which minima off the path are so reached. But where such a minimum seemed deep enough to raise the barrier, and its way in lay within about 30 kJ/mol of that top, ωB97M-V at 25 °C settles it for all methods. Every method's barrier is along the path that is lowest by ωB97M-V, which needn't be its own lowest. Rates are Eyring's, with no tunnelling or recrossing. The continuum is that of pure water at 25 °C at every temperature, which is a rough stand-in for a hot or concentrated bath, and its own entropy is counted in the energy. Bringing molecules together costs a gas's entropy here, so a barrier from the separate reactants probably grows too fast with temperature, by roughly 15 kJ/mol in 100 K, and these rates give no reliable activation energy."}, "known_errors": "These calculations missed their check against measurements, in every method. On 31 measured rates of molecules in water, ωB97M-V's barriers are 13 kJ/mol (17%) off on average, which is over a hundredfold in rate. It orders 49 of 53 clearly different pairs of molecules' rates rightly, but its differences are about as far off as the measured ones are large. Against 19 etch rates of Si, Ge and their compounds, each taken as one site's barrier, it's 27 kJ/mol (30%) off, and orders only 16 of 21 clear pairs rightly, so it doesn't predict selectivities. Its 22 activation energies are 30 kJ/mol (51%) too low on average. No molecule tested an oxidation, fluoride's attack on Si, or any bond of Si or Ge but Si–O, and nothing tested HfO₂, ZrO₂, a low-k film or any III–V compound but AlN. For bonds of Ge, ωB97M-V rightly makes SiGe slower than Si in TMAH, but with a barrier 40 kJ/mol (46%) too high. That of Ge in H₂O₂ is 57 (83%) too high, which wrongly makes it slower than Si there, though it really etches far faster. In our own tests, three new searches in place of the one, with an earlier and less thorough way of following them up, moved 102 barriers by 4 kJ/mol (6%) on average, 13 of them by over 10, and by at most 26. Converging and vibrating the structures again in a triple-zeta basis on every atom moved 21 smaller cases' barriers by 1.2 kJ/mol (1.4%) on average, and by at most 4. The forces leave out the grid's response. Adding it, on a finer grid, moved 34 structures' free energies by 0.3 kJ/mol on average (0.4% of a typical barrier), and by at most 3.", "separate_reactants": {"about": "The zero of every level is the cluster alone at 1 mol/L, and the etchant together with its waters at 1 mol/L, each in the continuum.", "cluster": {"centre": "Si2", "centre's_charge": 1.23, "centre's_neighbours": [{"atoms": "Si2–Ge5", "group": "GeH₃, which leaves", "length_ang": 2.396, "bond_order": 0.94, "charge": 0.19}, {"atoms": "Si2–F1", "group": "F", "length_ang": 1.631, "bond_order": 0.62, "charge": -0.59, "hydrogen_bonds_accepted": 0, "angle_from_the_leaving_atom": 109}, {"atoms": "Si2–F3", "group": "F", "length_ang": 1.631, "bond_order": 0.62, "charge": -0.59, "hydrogen_bonds_accepted": 0, "angle_from_the_leaving_atom": 108}, {"atoms": "Si2–Ge4", "group": "GeH₃", "length_ang": 2.396, "bond_order": 0.94, "charge": 0.19, "angle_from_the_leaving_atom": 119}], "highest_filled_eV": -9.366, "lowest_empty_eV": 1.004}, "etchant_with_its_waters": {"molecules": "F⁻ + 3 H₂O", "highest_filled_eV": -11.043, "imaginary_modes_counted_as_real_per_cm": ["44i"]}}, "mechanism": "associative: the centre takes a new group, and the bond breaks afterwards", "lowest_path_found": [{"point": "the reactants' complex", "molecules": "Ge₂SiH₆F₂ + F⁻ + 3 H₂O", "free_energy_at_25_C_kJ_per_mol": {"ωB97M-V": 30.6, "PBE0-D3(BJ)": 35.2, "r²SCAN-D4": 30.3, "LC-ωPBE-D3(BJ)": 35.4, "ωB97M-V in C-PCM": 29.6}, "energy_without_thermal_terms_by_ωB97M-V_kJ_per_mol": -33.6, "centre": "Si2", "centre's_charge": 1.2, "centre's_neighbours": [{"atoms": "Si2–Ge5", "group": "GeH₃, which leaves", "length_ang": 2.393, "bond_order": 0.94, "charge": 0.19}, {"atoms": "Si2–F1", "group": "F", "length_ang": 1.655, "bond_order": 0.57, "charge": -0.61, "hydrogen_bonds_accepted": 0, "angle_from_the_leaving_atom": 103}, {"atoms": "Si2–F3", "group": "F", "length_ang": 1.638, "bond_order": 0.61, "charge": -0.58, "hydrogen_bonds_accepted": 1, "angle_from_the_leaving_atom": 112}, {"atoms": "Si2–Ge4", "group": "GeH₃", "length_ang": 2.391, "bond_order": 0.94, "charge": 0.2, "angle_from_the_leaving_atom": 124}], "imaginary_modes_counted_as_real_per_cm": ["28i"]}, {"point": "held point 1", "what": "No lower saddle was found for this part, in which Si2–F6 forms. In its place this is the structure relaxed with Si2–F6 held apart, from which DFT falls to the bonded side when it's let go.", "force_left_on_that_bond_eV_per_ang": 0.14, "free_energy_at_25_C_kJ_per_mol": {"ωB97M-V": 31.5, "PBE0-D3(BJ)": 34.1, "r²SCAN-D4": 30.8, "LC-ωPBE-D3(BJ)": 33.9, "ωB97M-V in C-PCM": 39.3}, "energy_without_thermal_terms_by_ωB97M-V_kJ_per_mol": -29.7, "centre": "Si2", "centre's_charge": 1.22, "centre's_neighbours": [{"atoms": "Si2–Ge5", "group": "GeH₃, which leaves", "length_ang": 2.396, "bond_order": 0.94, "charge": 0.2}, {"atoms": "Si2–F1", "group": "F", "length_ang": 1.636, "bond_order": 0.61, "charge": -0.59, "hydrogen_bonds_accepted": 0, "angle_from_the_leaving_atom": 107}, {"atoms": "Si2–F3", "group": "F", "length_ang": 1.629, "bond_order": 0.62, "charge": -0.58, "hydrogen_bonds_accepted": 0, "angle_from_the_leaving_atom": 109}, {"atoms": "Si2–Ge4", "group": "GeH₃", "length_ang": 2.398, "bond_order": 0.94, "charge": 0.19, "angle_from_the_leaving_atom": 122}, {"atoms": "Si2–F6", "group": "F", "length_ang": 3.275, "bond_order": 0, "charge": -0.68, "hydrogen_bonds_accepted": 3, "angle_from_the_leaving_atom": 70}]}, {"point": "intermediate 1", "what": "an adduct", "molecules": "Ge₂SiH₆F₃⁻ + 3 H₂O", "free_energy_at_25_C_kJ_per_mol": {"ωB97M-V": -7.4, "PBE0-D3(BJ)": 0.6, "r²SCAN-D4": -6.3, "LC-ωPBE-D3(BJ)": 1.1, "ωB97M-V in C-PCM": -16.3}, "energy_without_thermal_terms_by_ωB97M-V_kJ_per_mol": -77.8, "centre": "Si2", "centre's_charge": 1.29, "centre's_neighbours": [{"atoms": "Si2–Ge5", "group": "GeH₃, which leaves", "length_ang": 2.399, "bond_order": 0.91, "charge": 0.15}, {"atoms": "Si2–F1", "group": "F", "length_ang": 1.781, "bond_order": 0.42, "charge": -0.63, "hydrogen_bonds_accepted": 1, "angle_from_the_leaving_atom": 88}, {"atoms": "Si2–F3", "group": "F", "length_ang": 1.67, "bond_order": 0.57, "charge": -0.58, "hydrogen_bonds_accepted": 1, "angle_from_the_leaving_atom": 117}, {"atoms": "Si2–Ge4", "group": "GeH₃", "length_ang": 2.401, "bond_order": 0.9, "charge": 0.13, "angle_from_the_leaving_atom": 126}, {"atoms": "Si2–F6", "group": "F", "length_ang": 1.734, "bond_order": 0.47, "charge": -0.66, "hydrogen_bonds_accepted": 0, "angle_from_the_leaving_atom": 93}]}, {"point": "saddle 1", "what": "Between the two ends of its descents, Si2–Ge5 breaks.", "unstable_mode_per_cm": "41i", "that_mode_mostly_changes": ["Si2–Ge5"], "free_energy_at_25_C_kJ_per_mol": {"ωB97M-V": 32.6, "PBE0-D3(BJ)": 47.6, "r²SCAN-D4": 37.1, "LC-ωPBE-D3(BJ)": 65.2, "ωB97M-V in C-PCM": 24.3}, "energy_without_thermal_terms_by_ωB97M-V_kJ_per_mol": -31.7, "centre": "Si2", "centre's_charge": 1.64, "centre's_neighbours": [{"atoms": "Si2–Ge5", "group": "GeH₃, which leaves", "length_ang": 3.522, "bond_order": 0.13, "charge": -0.37}, {"atoms": "Si2–F1", "group": "F", "length_ang": 1.615, "bond_order": 0.62, "charge": -0.58, "hydrogen_bonds_accepted": 0, "angle_from_the_leaving_atom": 78}, {"atoms": "Si2–F3", "group": "F", "length_ang": 1.623, "bond_order": 0.61, "charge": -0.59, "hydrogen_bonds_accepted": 0, "angle_from_the_leaving_atom": 177}, {"atoms": "Si2–Ge4", "group": "GeH₃", "length_ang": 2.365, "bond_order": 0.94, "charge": 0.2, "angle_from_the_leaving_atom": 74}, {"atoms": "Si2–F6", "group": "F", "length_ang": 1.614, "bond_order": 0.62, "charge": -0.57, "hydrogen_bonds_accepted": 1, "angle_from_the_leaving_atom": 77}]}, {"point": "intermediate 2", "what": "an intermediate with the bond broken and a new group on the centre", "molecules": "GeSiH₃F₃ + GeH₃⁻ + 3 H₂O", "free_energy_at_25_C_kJ_per_mol": {"ωB97M-V": 23.8, "PBE0-D3(BJ)": 41.0, "r²SCAN-D4": 27.8, "LC-ωPBE-D3(BJ)": 55.8, "ωB97M-V in C-PCM": 10.3}, "energy_without_thermal_terms_by_ωB97M-V_kJ_per_mol": -37.0, "centre": "Si2", "centre's_charge": 1.67, "centre's_neighbours": [{"atoms": "Si2–Ge5", "group": "GeH₃, which leaves", "length_ang": 4.267, "bond_order": 0, "charge": -0.41}, {"atoms": "Si2–F1", "group": "F", "length_ang": 1.627, "bond_order": 0.6, "charge": -0.6, "hydrogen_bonds_accepted": 0, "angle_from_the_leaving_atom": 83}, {"atoms": "Si2–F3", "group": "F", "length_ang": 1.608, "bond_order": 0.64, "charge": -0.58, "hydrogen_bonds_accepted": 0, "angle_from_the_leaving_atom": 63}, {"atoms": "Si2–Ge4", "group": "GeH₃", "length_ang": 2.37, "bond_order": 0.93, "charge": 0.2, "angle_from_the_leaving_atom": 70}, {"atoms": "Si2–F6", "group": "F", "length_ang": 1.613, "bond_order": 0.63, "charge": -0.58, "hydrogen_bonds_accepted": 0, "angle_from_the_leaving_atom": 170}]}, {"point": "held point 2", "what": "No lower saddle was found for this part, in which Si2–O7 forms. In its place this is the structure relaxed with Si2–O7 held apart, from which DFT falls to the bonded side when it's let go.", "force_left_on_that_bond_eV_per_ang": 0.08, "free_energy_at_25_C_kJ_per_mol": {"ωB97M-V": 23.8, "PBE0-D3(BJ)": 37.1, "r²SCAN-D4": 26.0, "LC-ωPBE-D3(BJ)": 54.4, "ωB97M-V in C-PCM": 16.3}, "energy_without_thermal_terms_by_ωB97M-V_kJ_per_mol": -32.6, "note": "By ωB97M-V, with the thermal terms, it lies under a neighbouring minimum, and so is no barrier from that side.", "centre": "Si2", "centre's_charge": 1.69, "centre's_neighbours": [{"atoms": "Si2–Ge5", "group": "GeH₃, which leaves", "length_ang": 4.845, "bond_order": 0, "charge": -0.4}, {"atoms": "Si2–F1", "group": "F", "length_ang": 1.61, "bond_order": 0.64, "charge": -0.58, "hydrogen_bonds_accepted": 0, "angle_from_the_leaving_atom": 130}, {"atoms": "Si2–F3", "group": "F", "length_ang": 1.603, "bond_order": 0.65, "charge": -0.57, "hydrogen_bonds_accepted": 0, "angle_from_the_leaving_atom": 41}, {"atoms": "Si2–Ge4", "group": "GeH₃", "length_ang": 2.376, "bond_order": 0.94, "charge": 0.2, "angle_from_the_leaving_atom": 76}, {"atoms": "Si2–F6", "group": "F", "length_ang": 1.605, "bond_order": 0.64, "charge": -0.58, "hydrogen_bonds_accepted": 0, "angle_from_the_leaving_atom": 117}, {"atoms": "Si2–O7", "group": "OH₂", "length_ang": 3.367, "bond_order": 0, "charge": -0.83, "hydrogen_bonds_accepted": 0, "angle_from_the_leaving_atom": 52}]}, {"point": "intermediate 3", "what": "an intermediate with the bond broken and a new group on the centre", "molecules": "GeSiH₅OF₃ + GeH₃⁻ + 2 H₂O", "free_energy_at_25_C_kJ_per_mol": {"ωB97M-V": 16.3, "PBE0-D3(BJ)": 23.9, "r²SCAN-D4": 8.3, "LC-ωPBE-D3(BJ)": 42.2, "ωB97M-V in C-PCM": 2.7}, "energy_without_thermal_terms_by_ωB97M-V_kJ_per_mol": -46.9, "centre": "Si2", "centre's_charge": 1.7, "centre's_neighbours": [{"atoms": "Si2–Ge5", "group": "GeH₃, which leaves", "length_ang": 6.145, "bond_order": 0, "charge": -0.37}, {"atoms": "Si2–F1", "group": "F", "length_ang": 1.702, "bond_order": 0.5, "charge": -0.65, "hydrogen_bonds_accepted": 0, "angle_from_the_leaving_atom": 84}, {"atoms": "Si2–F3", "group": "F", "length_ang": 1.642, "bond_order": 0.6, "charge": -0.6, "hydrogen_bonds_accepted": 0, "angle_from_the_leaving_atom": 114}, {"atoms": "Si2–Ge4", "group": "GeH₃", "length_ang": 2.389, "bond_order": 0.88, "charge": 0.12, "angle_from_the_leaving_atom": 124}, {"atoms": "Si2–F6", "group": "F", "length_ang": 1.705, "bond_order": 0.49, "charge": -0.65, "hydrogen_bonds_accepted": 0, "angle_from_the_leaving_atom": 90}, {"atoms": "Si2–O7", "group": "OH₂", "length_ang": 1.732, "bond_order": 0.57, "charge": -0.73, "hydrogen_bonds_accepted": 0, "angle_from_the_leaving_atom": 3}], "imaginary_modes_counted_as_real_per_cm": ["2i"]}, {"point": "saddle 2", "what": "Between the two ends of its descents, H19 moves from O8 to Ge5 and H21 moves from O7 to O8.", "unstable_mode_per_cm": "488i", "that_mode_mostly_changes": ["O7–H21", "O8–H21"], "free_energy_at_25_C_kJ_per_mol": {"ωB97M-V": 17.5, "PBE0-D3(BJ)": 22.8, "r²SCAN-D4": 5.3, "LC-ωPBE-D3(BJ)": 40.7, "ωB97M-V in C-PCM": 4.6}, "energy_without_thermal_terms_by_ωB97M-V_kJ_per_mol": -41.1, "centre": "Si2", "centre's_charge": 1.7, "centre's_neighbours": [{"atoms": "Si2–Ge5", "group": "GeH₃, which leaves", "length_ang": 6.036, "bond_order": 0, "charge": -0.34}, {"atoms": "Si2–F1", "group": "F", "length_ang": 1.718, "bond_order": 0.48, "charge": -0.66, "hydrogen_bonds_accepted": 0, "angle_from_the_leaving_atom": 92}, {"atoms": "Si2–F3", "group": "F", "length_ang": 1.648, "bond_order": 0.59, "charge": -0.61, "hydrogen_bonds_accepted": 0, "angle_from_the_leaving_atom": 112}, {"atoms": "Si2–Ge4", "group": "GeH₃", "length_ang": 2.393, "bond_order": 0.87, "charge": 0.1, "angle_from_the_leaving_atom": 127}, {"atoms": "Si2–F6", "group": "F", "length_ang": 1.709, "bond_order": 0.49, "charge": -0.66, "hydrogen_bonds_accepted": 0, "angle_from_the_leaving_atom": 86}, {"atoms": "Si2–O7", "group": "OH", "length_ang": 1.701, "bond_order": 0.63, "charge": -0.79, "hydrogen_bonds_accepted": 1, "angle_from_the_leaving_atom": 3}], "other_changing_bonds": [{"atoms": "O7–H21", "length_ang": 1.229, "bond_order": 0.39}, {"atoms": "O8–H19", "length_ang": 1.037, "bond_order": 0.65}, {"atoms": "O8–H21", "length_ang": 1.184, "bond_order": 0.44}]}, {"point": "the products' complex", "molecules": "GeSiH₄OF₃⁻ + GeH₄ + 2 H₂O", "free_energy_at_25_C_kJ_per_mol": {"ωB97M-V": -109.9, "PBE0-D3(BJ)": -85.4, "r²SCAN-D4": -104.6, "LC-ωPBE-D3(BJ)": -95.5, "ωB97M-V in C-PCM": -119.4}, "energy_without_thermal_terms_by_ωB97M-V_kJ_per_mol": -176.2, "centre": "Si2", "centre's_charge": 1.68, "centre's_neighbours": [{"atoms": "Si2–Ge5", "group": "GeH₄, which leaves", "length_ang": 4.311, "bond_order": 0, "charge": 0.39}, {"atoms": "Si2–F1", "group": "F", "length_ang": 1.654, "bond_order": 0.58, "charge": -0.61, "hydrogen_bonds_accepted": 0}, {"atoms": "Si2–F3", "group": "F", "length_ang": 1.718, "bond_order": 0.48, "charge": -0.66, "hydrogen_bonds_accepted": 0}, {"atoms": "Si2–Ge4", "group": "GeH₃", "length_ang": 2.397, "bond_order": 0.85, "charge": 0.08}, {"atoms": "Si2–F6", "group": "F", "length_ang": 1.766, "bond_order": 0.44, "charge": -0.64, "hydrogen_bonds_accepted": 1}, {"atoms": "Si2–O7", "group": "OH", "length_ang": 1.658, "bond_order": 0.74, "charge": -0.93, "hydrogen_bonds_accepted": 0}]}], "barrier": {"at_25_C_kJ_per_mol": {"ωB97M-V": 40.0, "PBE0-D3(BJ)": 47.6, "r²SCAN-D4": 43.4, "LC-ωPBE-D3(BJ)": 65.2, "ωB97M-V in C-PCM": 40.6}, "range_over_the_methods_kJ_per_mol": 25.2, "that_range_as_percent_of_ωB97M-V's_barrier": 63, "by_ωB97M-V_it_runs": "from intermediate 1 to saddle 1", "its_parts_by_ωB97M-V_kJ_per_mol": {"energy_in_a_vacuum": 50.8, "the_continuum": -4.6, "zero_point_energy": -5.4, "thermal_enthalpy": -0.2, "minus_T_times_entropy": -0.4}, "the_same_rise_by_the_structures'_B3LYP-D4_kJ_per_mol": 54.5}, "rates": [{"celsius": 25, "barrier_by_ωB97M-V_kJ_per_mol": 40.0, "log10_of_the_rate_per_second_with_1_mol_per_L_of_etchant": {"ωB97M-V": 5.8, "PBE0-D3(BJ)": 4.4, "r²SCAN-D4": 5.2, "LC-ωPBE-D3(BJ)": 1.4, "ωB97M-V in C-PCM": 5.7}, "log10_of_the_dilute_rate_constant_from_the_separate_reactants_by_ωB97M-V_L_per_mol_s": 7.1}, {"celsius": 80, "barrier_by_ωB97M-V_kJ_per_mol": 43.4, "log10_of_the_rate_per_second_with_1_mol_per_L_of_etchant": {"ωB97M-V": 6.5, "PBE0-D3(BJ)": 4.2, "r²SCAN-D4": 5.8, "LC-ωPBE-D3(BJ)": 1.6, "ωB97M-V in C-PCM": 5.5}}], "another_path": {"mechanism": "associative: the centre takes a new group, and the bond breaks afterwards", "points": ["the reactants' complex", "held point 1", "intermediate 1", {"point": "saddle 3", "what": "Between the two ends of its descents, Si2–O7 forms and Si2–Ge5 breaks.", "unstable_mode_per_cm": "65i", "that_mode_mostly_changes": ["Si2–Ge5", "Si2–O7"], "free_energy_at_25_C_kJ_per_mol": {"ωB97M-V": 32.7, "PBE0-D3(BJ)": 47.0, "r²SCAN-D4": 35.6, "LC-ωPBE-D3(BJ)": 61.1, "ωB97M-V in C-PCM": 25.7}, "energy_without_thermal_terms_by_ωB97M-V_kJ_per_mol": -28.2, "centre": "Si2", "centre's_charge": 1.62, "centre's_neighbours": [{"atoms": "Si2–Ge5", "group": "GeH₃, which leaves", "length_ang": 3.262, "bond_order": 0.19, "charge": -0.36}, {"atoms": "Si2–F1", "group": "F", "length_ang": 1.611, "bond_order": 0.63, "charge": -0.57, "hydrogen_bonds_accepted": 0, "angle_from_the_leaving_atom": 81}, {"atoms": "Si2–F3", "group": "F", "length_ang": 1.633, "bond_order": 0.6, "charge": -0.6, "hydrogen_bonds_accepted": 0, "angle_from_the_leaving_atom": 174}, {"atoms": "Si2–Ge4", "group": "GeH₃", "length_ang": 2.372, "bond_order": 0.94, "charge": 0.19, "angle_from_the_leaving_atom": 80}, {"atoms": "Si2–F6", "group": "F", "length_ang": 1.618, "bond_order": 0.62, "charge": -0.58, "hydrogen_bonds_accepted": 0, "angle_from_the_leaving_atom": 75}, {"atoms": "Si2–O7", "group": "OH₂", "length_ang": 3.385, "bond_order": 0, "charge": -0.85, "hydrogen_bonds_accepted": 0, "angle_from_the_leaving_atom": 105}]}, "intermediate 3", "saddle 2", "the products' complex"], "barrier_at_25_C_kJ_per_mol": {"ωB97M-V": 40.1, "PBE0-D3(BJ)": 47.0, "r²SCAN-D4": 41.9, "LC-ωPBE-D3(BJ)": 61.1, "ωB97M-V in C-PCM": 42.0}}, "other_minima": [{"point": "intermediate 4", "what": "an adduct", "molecules": "Ge₂SiH₈OF₃⁻ + 2 H₂O", "free_energy_at_25_C_kJ_per_mol": {"ωB97M-V": 9.1, "PBE0-D3(BJ)": 19.2, "r²SCAN-D4": 5.7, "LC-ωPBE-D3(BJ)": 24.2, "ωB97M-V in C-PCM": -4.2}, "energy_without_thermal_terms_by_ωB97M-V_kJ_per_mol": -65.8, "centre": "Si2", "centre's_charge": 1.42, "centre's_neighbours": [{"atoms": "Si2–Ge5", "group": "GeH₃, which leaves", "length_ang": 2.473, "bond_order": 0.78, "charge": 0.02}, {"atoms": "Si2–F1", "group": "F", "length_ang": 1.701, "bond_order": 0.5, "charge": -0.64, "hydrogen_bonds_accepted": 0, "angle_from_the_leaving_atom": 94}, {"atoms": "Si2–F3", "group": "F", "length_ang": 1.736, "bond_order": 0.46, "charge": -0.61, "hydrogen_bonds_accepted": 1, "angle_from_the_leaving_atom": 90}, {"atoms": "Si2–Ge4", "group": "GeH₃", "length_ang": 2.475, "bond_order": 0.77, "charge": 0.03, "angle_from_the_leaving_atom": 92}, {"atoms": "Si2–F6", "group": "F", "length_ang": 1.708, "bond_order": 0.49, "charge": -0.64, "hydrogen_bonds_accepted": 0, "angle_from_the_leaving_atom": 173}, {"atoms": "Si2–O7", "group": "OH₂", "length_ang": 2.038, "bond_order": 0.33, "charge": -0.71, "hydrogen_bonds_accepted": 0, "angle_from_the_leaving_atom": 89}]}], "ways_into_side_wells": [{"from": "intermediate 1", "to": "intermediate 4", "point": "saddle 4", "what": "Between the two ends of its descents, Si2–O7 forms.", "unstable_mode_per_cm": "72i", "that_mode_mostly_changes": ["Si2–O7"], "free_energy_at_25_C_kJ_per_mol": {"ωB97M-V": 17.7, "PBE0-D3(BJ)": 30.1, "r²SCAN-D4": 17.3, "LC-ωPBE-D3(BJ)": 32.1, "ωB97M-V in C-PCM": 3.0}, "energy_without_thermal_terms_by_ωB97M-V_kJ_per_mol": -54.4, "centre": "Si2", "centre's_charge": 1.35, "centre's_neighbours": [{"atoms": "Si2–Ge5", "group": "GeH₃, which leaves", "length_ang": 2.435, "bond_order": 0.84, "charge": 0.08}, {"atoms": "Si2–F1", "group": "F", "length_ang": 1.716, "bond_order": 0.49, "charge": -0.65, "hydrogen_bonds_accepted": 0, "angle_from_the_leaving_atom": 88}, {"atoms": "Si2–F3", "group": "F", "length_ang": 1.687, "bond_order": 0.53, "charge": -0.63, "hydrogen_bonds_accepted": 0, "angle_from_the_leaving_atom": 159}, {"atoms": "Si2–Ge4", "group": "GeH₃", "length_ang": 2.421, "bond_order": 0.84, "charge": 0.09, "angle_from_the_leaving_atom": 102}, {"atoms": "Si2–F6", "group": "F", "length_ang": 1.748, "bond_order": 0.45, "charge": -0.62, "hydrogen_bonds_accepted": 1, "angle_from_the_leaving_atom": 91}, {"atoms": "Si2–O7", "group": "OH₂", "length_ang": 2.445, "bond_order": 0.16, "charge": -0.76, "hydrogen_bonds_accepted": 0, "angle_from_the_leaving_atom": 83}]}], "net_reaction": {"about": "That bond's reaction with the neutral reagent, between separate molecules in the continuum with no explicit water, each at 1 mol/L but for water, which is pure. Against eight measured equilibria, ωB97M-V's net reactions are 28 kJ/mol (109%) too favourable for the four in which HF replaces a borate's OH, and 6 (47%) off on average for the rest. Against the NBS tables (Wagman et al., J. Phys. Chem. Ref. Data 11, Suppl. 2, 1982), ωB97M-V in SMD hydrates a lone HF 14 kJ/mol (43%) too weakly, and a water 4 kJ/mol (16%) too strongly, which by itself makes the side with HF too high.", "smiles": "F + F[Si](F)([GeH3])[GeH3] >> F[Si](F)(F)[GeH3] + [GeH4]", "free_energy_at_25_C_kJ_per_mol": {"ωB97M-V": -140.5, "PBE0-D3(BJ)": -122.6, "r²SCAN-D4": -139.1, "LC-ωPBE-D3(BJ)": -129.9, "CCSD(T)": -137.9, "ωB97M-V in C-PCM": -141.5}, "energy_without_thermal_terms_by_ωB97M-V_kJ_per_mol": -133.1}, "other_saddles_or_held_points": {"about": "These are the structures' own B3LYP-D4 energies, with no thermal terms, above the reactants' complex. None is on the paths above.", "list": [{"between": ["the products' complex", "an intermediate with the bond broken and a new group on the centre"], "is_a_saddle": true, "energy_kJ_per_mol": 12.4, "changing_bonds_ang": ["Ge–H 2.23", "O–H 1.18", "O–H 1.24", "O–H 1.03"]}, {"between": ["intermediate 4", "intermediate 3"], "is_a_saddle": false, "energy_kJ_per_mol": 26.8, "changing_bonds_ang": ["Si–Ge 3.25"]}, {"between": ["intermediate 4", "an intermediate with the bond broken and a new group on the centre"], "is_a_saddle": true, "energy_kJ_per_mol": 37.2, "changing_bonds_ang": ["Si–Ge 3.42", "O–H 1.09", "O–H 1.38"]}, {"between": ["the products' complex", "intermediate 4"], "is_a_saddle": true, "energy_kJ_per_mol": 43.3, "changing_bonds_ang": ["Si–Ge 3.30", "Ge–H 2.43"]}]}, "starts_in_the_search": 8241, "series": ["Si–GeH₃, with F or GeH₃ on the centre, in which what changes is the number of GeH₃ groups on the centre", "Si(GeH₃)–GeH₃, with H or F on the centre, in which what changes is the number of F groups on the centre", "Si(GeH₃)–GeH₃, with OH or F on the centre, in which what changes is the number of F groups on the centre", "MF₂ with two M′H₃ groups, one of which leaves, in which what changes is the elements M and M′", "Si(GeH₃)F₂–GeH₃ with each etchant"], "structures_ang": {"the separate cluster": ["F -2.031 0.444 -0.873", "Si -0.818 0.117 0.166", "F -1.579 0.070 1.608", "Ge 0.021 -2.073 -0.325", "Ge 0.701 1.970 0.179", "H -1.099 -3.116 -0.157", "H 0.538 -2.091 -1.774", "H 1.180 -2.392 0.636", "H -0.047 3.262 0.555", "H 1.813 1.694 1.206", "H 1.323 2.115 -1.221"], "the reactants' complex": ["F -1.980 -1.797 -1.928", "Si -1.360 -0.809 -0.754", "F -1.321 0.579 -1.624", "Ge -3.079 -0.769 0.908", "Ge 0.828 -1.713 -0.404", "F 1.611 2.185 0.197", "O 3.426 0.715 1.339", "O 1.148 2.067 -2.364", "O -0.466 0.899 0.957", "H -4.152 -1.836 0.602", "H -3.751 0.616 0.937", "H -2.475 -1.061 2.293", "H 1.875 -0.845 -1.124", "H 0.900 -3.146 -0.976", "H 1.168 -1.765 1.096", "H 3.086 -0.190 1.270", "H 2.734 1.274 0.888", "H 0.312 1.575 -2.384", "H 1.358 2.125 -1.391", "H -0.215 0.485 1.797", "H 0.351 1.408 0.663"], "held point 1": ["F -2.632 -2.336 -0.461", "Si -1.492 -1.216 -0.112", "F -1.779 -0.929 1.466", "Ge -2.058 0.731 -1.393", "Ge 0.629 -2.305 -0.349", "F 0.930 0.821 0.731", "O 2.918 -0.180 2.052", "O 1.651 1.647 -1.613", "O -0.662 2.250 2.189", "H -3.553 0.666 -1.763", "H -1.225 0.735 -2.688", "H -1.784 2.022 -0.607", "H 1.562 -1.496 -1.261", "H 0.394 -3.693 -0.983", "H 1.279 -2.499 1.032", "H 2.865 -1.137 1.912", "H 2.144 0.186 1.537", "H 0.973 1.334 -2.229", "H 1.349 1.320 -0.720", "H -1.451 2.384 1.643", "H -0.059 1.697 1.616"], "intermediate 1": ["F 0.343 0.601 1.442", "Si 0.479 1.237 -0.216", "F 1.728 0.156 -0.460", "Ge -1.743 0.498 -0.745", "Ge 1.051 3.365 0.734", "F 0.679 1.805 -1.842", "O 1.286 -2.252 -1.951", "O -0.172 -1.992 2.023", "O -0.821 -3.164 -0.376", "H -2.441 -0.318 0.369", "H -2.654 1.717 -1.036", "H -1.770 -0.367 -2.029", "H -0.118 3.918 1.585", "H 2.259 3.247 1.697", "H 1.404 4.458 -0.303", "H 0.526 -2.592 -1.423", "H 1.519 -1.418 -1.509", "H 0.647 -2.373 2.374", "H 0.045 -1.052 1.837", "H -0.613 -2.747 0.497", "H -1.635 -2.727 -0.669"], "saddle 1": ["F -2.323 0.158 2.351", "Si -1.449 -0.695 1.293", "F -1.988 -2.187 1.639", "Ge -1.868 -0.214 -0.984", "Ge -0.280 2.582 0.748", "F 0.039 -0.735 1.915", "O 2.133 -1.084 -1.620", "O 0.199 -2.659 -0.400", "O 2.537 0.310 0.718", "H -0.572 0.202 -1.685", "H -2.902 0.923 -1.039", "H -2.457 -1.472 -1.664", "H 1.280 2.678 0.332", "H -0.122 3.671 1.919", "H -0.721 3.664 -0.353", "H 1.654 -0.488 -2.217", "H 2.321 -0.534 -0.819", "H 0.873 -2.136 -0.895", "H -0.370 -3.035 -1.086", "H 1.881 -0.139 1.278", "H 2.133 1.190 0.568"], "intermediate 2": ["F 2.639 0.162 -2.004", "Si 2.099 0.299 -0.475", "F 1.489 -1.172 -0.248", "Ge 0.723 2.227 -0.384", "Ge -1.680 -0.516 -2.281", "F 3.513 0.352 0.300", "O 1.415 0.436 1.998", "O -1.098 -0.489 2.426", "O -1.622 -2.381 0.529", "H -0.667 1.818 0.118", "H 1.369 3.228 0.588", "H 0.630 2.851 -1.785", "H -0.255 0.152 -2.569", "H -2.486 0.858 -2.450", "H -1.904 -0.979 -3.799", "H 0.509 0.070 2.177", "H 2.020 -0.138 2.491", "H -1.192 -0.915 3.291", "H -1.313 -1.197 1.764", "H -1.697 -1.869 -0.327", "H -2.491 -2.798 0.639"], "held point 2": ["F 2.639 2.514 1.188", "Si 1.960 1.124 0.746", "F 0.387 1.420 0.840", "Ge 2.734 0.375 -1.372", "Ge -2.099 0.292 -1.766", "F 2.280 0.136 1.971", "O 0.521 -1.830 0.008", "O -0.831 -1.323 2.385", "O -2.825 0.363 1.546", "H 1.524 0.194 -2.292", "H 3.681 1.457 -1.914", "H 3.487 -0.942 -1.155", "H -2.967 0.044 -3.090", "H -1.083 -0.914 -2.085", "H -1.157 1.400 -2.439", "H -0.065 -1.489 -0.692", "H 0.023 -1.675 0.844", "H -1.271 -2.107 2.747", "H -1.568 -0.714 2.127", "H -2.685 0.400 0.558", "H -2.685 1.275 1.844"], "intermediate 3": ["F -0.141 1.901 -2.065", "Si 1.285 1.272 -1.382", "F 1.797 0.768 -2.859", "Ge 1.933 3.393 -0.496", "Ge -2.503 -2.661 1.436", "F 2.618 0.513 -0.638", "O 0.281 0.127 -0.557", "O 1.076 -1.731 0.998", "O -2.223 -0.036 -0.610", "H 1.580 3.465 1.009", "H 3.459 3.619 -0.602", "H 1.234 4.587 -1.182", "H -2.962 -4.145 1.057", "H -3.095 -2.712 2.921", "H -1.031 -3.128 1.900", "H 0.281 -2.212 1.316", "H -0.764 0.091 -0.625", "H -2.415 -0.822 -0.012", "H 1.502 -1.390 1.801", "H -2.555 -0.297 -1.485", "H 0.642 -0.602 0.075"], "saddle 2": ["F -0.519 1.138 -2.441", "Si 1.038 0.917 -1.749", "F 1.500 0.049 -3.072", "Ge 1.323 3.292 -1.676", "Ge -1.196 -2.600 2.617", "F 2.560 0.634 -1.025", "O 0.334 -0.004 -0.505", "O 1.383 -1.101 1.368", "O -2.250 -0.456 -0.252", "H 0.279 3.936 -0.732", "H 2.714 3.758 -1.188", "H 1.093 3.933 -3.066", "H -2.533 -2.218 1.814", "H -1.840 -2.370 4.056", "H -1.461 -4.171 2.570", "H 1.700 -0.439 2.009", "H -0.660 -0.150 -0.475", "H -2.334 -1.098 0.484", "H 0.609 -1.608 1.837", "H -2.642 -0.904 -1.018", "H 0.901 -0.539 0.444"], "the products' complex": ["F 1.058 -3.316 -0.580", "Si 0.964 -1.686 -0.309", "F 2.626 -1.675 0.124", "Ge 1.430 -0.186 -2.120", "Ge 0.673 2.350 1.178", "F -0.717 -1.767 -0.847", "O 0.531 -1.244 1.229", "O -2.080 -0.600 1.970", "O -2.520 0.242 -0.639", "H 2.483 0.892 -1.767", "H 0.193 0.565 -2.667", "H 2.019 -0.962 -3.329", "H 0.791 3.887 1.186", "H -0.134 1.899 2.407", "H 2.081 1.734 1.224", "H -0.043 1.905 -0.107", "H -0.422 -1.093 1.419", "H -2.375 -0.232 1.103", "H -1.845 -0.437 -0.856", "H -2.656 -1.363 2.124", "H -2.056 1.087 -0.742"], "saddle 3": ["F -1.783 -1.317 0.764", "Si -1.854 -0.120 -0.312", "F -2.387 -0.968 -1.603", "Ge -0.042 1.167 -1.139", "Ge -1.101 1.604 2.354", "F -3.197 0.717 0.029", "O 0.764 -2.220 -0.751", "O 2.579 -1.119 -2.627", "O 1.222 -0.986 1.763", "H -0.460 2.641 -0.997", "H 1.238 0.901 -0.346", "H 0.188 0.850 -2.637", "H -2.304 1.297 3.356", "H -1.551 3.091 2.002", "H -0.048 2.016 3.480", "H 1.409 -1.829 -1.377", "H 0.957 -1.800 0.114", "H 2.114 -0.352 -2.999", "H 2.712 -1.712 -3.383", "H 0.990 -1.594 2.482", "H 0.554 -0.268 1.830"], "intermediate 4": ["F -2.283 0.464 1.553", "Si -1.292 -0.176 0.328", "F -0.433 -1.157 1.475", "Ge -2.416 1.017 -1.526", "Ge 0.417 1.596 0.564", "F -2.325 -1.510 0.064", "O -0.142 -1.058 -1.104", "O 2.191 -1.527 1.999", "O 2.452 -1.200 -0.693", "H -3.653 1.887 -1.127", "H -2.969 0.125 -2.687", "H -1.501 2.039 -2.277", "H 1.421 1.756 -0.620", "H -0.251 3.005 0.651", "H 1.343 1.555 1.824", "H -0.457 -1.952 -1.316", "H 0.854 -1.128 -0.949", "H 2.533 -0.774 2.505", "H 1.228 -1.356 1.914", "H 2.791 -0.309 -0.872", "H 2.493 -1.297 0.293"], "saddle 4": ["F -1.794 1.059 -1.737", "Si -0.325 1.005 -0.852", "F 0.508 1.199 -2.306", "Ge -0.278 3.302 -0.089", "Ge -1.535 -0.105 0.947", "F 1.207 0.571 -0.130", "O -0.222 -1.257 -1.774", "O 0.521 -3.197 0.013", "O 2.090 -1.457 1.432", "H -0.258 3.416 1.462", "H 0.967 4.110 -0.557", "H -1.499 4.158 -0.529", "H -2.244 -1.436 0.568", "H -2.688 0.809 1.462", "H -0.711 -0.438 2.225", "H 0.054 -1.977 -1.152", "H 0.490 -1.206 -2.429", "H 1.131 -2.663 0.581", "H 1.079 -3.884 -0.383", "H 1.778 -0.676 0.926", "H 1.728 -1.333 2.322"]}, "run_times": ["search by a learned potential (OrbMol-v2) plus a model of solvation, 5 runs (10 to 21 atoms): 70 to 1,568 s each on 16 vCPUs (AMD EPYC, Intel Xeon).", "convergence of saddles, with the descents to their ends, by B3LYP-D4 in C-PCM water, in PySCF, 11 runs (21 atoms): 350 to 1,167 s each on 8 vCPUs (AMD EPYC, Intel Xeon).", "relaxation of the lowest candidates by B3LYP-D4 in C-PCM water, in PySCF, 6 runs (21 atoms): 238 to 423 s each on 8 vCPUs (AMD EPYC, Intel Xeon).", "vibrations by B3LYP-D4 in C-PCM water, in PySCF, 12 runs (21 atoms): 537 to 767 s each on 16 vCPUs (AMD EPYC, Intel Xeon).", "def2-TZVPD single points in PySCF, in four functionals in SMD water, and in ωB97M-V also in C-PCM and a vacuum, 21 runs (2 to 21 atoms): 11 to 907 s each on 4 vCPUs (AMD EPYC, Intel Xeon).", "relaxed scan of a bond by B3LYP-D4 in C-PCM water, in PySCF (21 atoms): 1,386 s on 8 vCPUs (AMD EPYC).", "relaxation of the lowest candidates by B3LYP-D4 in C-PCM water, in PySCF, 5 runs (2 to 11 atoms): 12 to 149 s each on 4 vCPUs (AMD EPYC, Intel Xeon).", "vibrations by B3LYP-D4 in C-PCM water, in PySCF, 5 runs (2 to 11 atoms): 7 to 388 s each on 4 vCPUs (AMD EPYC, Intel Xeon).", "search by a learned potential (OrbMol-v2) plus a model of solvation, 3 runs (2 to 8 atoms): 11 to 22 s each on 4 vCPUs (AMD EPYC)."]}